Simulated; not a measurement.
{"formula": "Ba3Y2UO9", "space_group": "P-3m1", "property": "relaxed structure and formation energy", "method": {"name": "r²SCAN", "program": "dft", "known_error": "On compounds of Pa to Cm in our tests, with or without rVV10, it missed over 50 measured formation enthalpies by 0.07 to 0.08 eV per atom and 147 volumes by 2.2% on average. Its competing phases and elements may have used any of our builds. Put on one zero, their energies agreed within 0.13 meV per atom in nine of ten, but about one magnetic run in fifty ended in another state."}, "notes": ["A learned potential took the relaxation's first steps, and DFT finished it. No distortion of lower symmetry was looked for, except any that an order of spins or orbitals brings, so the crystal may be unstable against one.", "The values with spin–orbit coupling rest on a further run, with no atom moved. All the others leave it out. With Pa to Cm we haven't tested the coupling's effect on the formation energy against measurement, and it can differ much between functionals and between programs.", "The hull is built from a list of measured and predicted phases of these elements, in the same method. Most of those were relaxed by a learned potential and then loosely by DFT, which in a few left the potential's cell as it was.", "In our tests the cohesive energies of 22 transition metals missed by 0.4 eV per atom on average, and a compound carries its elements' errors in proportion.", "In our tests the cohesive energies of Th to Cm missed by up to 1 eV per atom.", "A label such as Ba1 counts that element's sites, in the structure's order.", "The formation energy is relative to bcc Ba, hcp Y (ferromagnetic in r²SCAN, unlike the real metal; the moments lower that metal by about 40 meV per Y atom), α-U and O₂ molecules.", "Our list of phases has no other structure of this formula, so none was compared.", "Uranium has no stable isotope, so this crystal is radioactive.", "Where empty 5f levels set the gap, that in r²SCAN can be far narrower than a hybrid functional's, and we haven't tested it against measurement.", "With spin–orbit coupling a gap in r²SCAN is usually too narrow, so it needn't be nearer the real one than the gap without."], "structure": {"cell": {"a": 6.169, "c": 7.576}, "sites": [["Ba", "1a", 0, 0, 0], ["Ba", "2d", "1/3", "2/3", 0.3023], ["Y", "2d", "1/3", "2/3", 0.8352], ["U", "1b", 0, 0, 0.5], ["O", "3e", 0.5, 0, 0], ["O", "6i", 0.1583, 0.8417, 0.6595]], "relaxed_in": "r²SCAN", "before_relaxation": {"source": "a guess, made by putting other elements into another crystal's structure, and relaxing or resizing it with learned potentials", "space_group": "P-3m1", "cell": {"a": 6.159, "c": 7.573}, "sites": [["Ba", "1a", 0, 0, 0], ["Ba", "2d", "1/3", "2/3", 0.3], ["Y", "2d", "1/3", "2/3", 0.8345], ["U", "1b", 0, 0, 0.5], ["O", "3e", 0.5, 0, 0], ["O", "6i", 0.158, 0.842, 0.6599]]}}, "values": {"formation_energy_eV_per_atom": -3.482, "energy_above_hull_meV_per_atom": 3, "cohesive_energy_eV_per_atom": 6.51, "band_gap_eV": 2.11, "gap_is_direct": true, "least_direct_gap_eV": 2.11, "density_g_per_cm3": 6.46, "volume_Å3_per_atom": 16.65, "magnetic_order": "none", "formation_energy_with_spin_orbit_eV_per_atom": -3.501, "band_gap_with_spin_orbit_eV": 1.97, "least_direct_gap_with_spin_orbit_eV": 1.97, "dimensions_of_bonding": 3, "is_polar": false, "nearest_neighbours_Å": {"U–O": 2.08, "Y–O": 2.18, "Ba–O": 2.9}, "neighbours": {"Ba1": "12 O at 3.08 Å [BaO₁₂ cuboctahedron]", "Ba2": "12 O (3 at 2.90, 6 at 3.10 and 3 at 3.29 Å) [BaO₁₂ cuboctahedron]", "Y": "6 O (3 at 2.18 and 3 at 2.30 Å) [YO₆ octahedron]", "U": "6 O at 2.08 Å [UO₆ octahedron]", "O1": "2 Y at 2.18 Å (180° apart) and 4 Ba (2 at 2.90 and 2 at 3.08 Å)", "O2": "1 U at 2.08 Å, 1 Y at 2.30 Å and 4 Ba (1 at 3.08, 2 at 3.10 and 1 at 3.29 Å)"}, "shortest_distances_of_other_pairs_Å": {"Ba–Y": 3.54, "Ba–U": 3.79}, "lowest_mixture_of_other_formulas": [{"formula": "Ba3UO6", "space_group": "P2_1/c", "share_of_atoms": 0.667, "formation_energy_eV_per_atom": -3.291, "structure_is_by_analogy": true}, {"formula": "Y2O3", "space_group": "Ia-3", "share_of_atoms": 0.333, "formation_energy_eV_per_atom": -3.871, "structure_is_from": "the Materials Project"}], "energy_above_that_mixture_meV_per_atom": 3}, "notes_on_the_results": {"notes": ["Through its 12 O, Ba1 shares faces with 6 Ba, 6 Y and 2 U, and corners with 12 Ba. Through its 12 O, Ba2 shares faces with 6 Ba, 5 Y and 3 U, and corners with 12 Ba. Through its 6 O, Y shares faces with 8 Ba, and corners with 3 Y (Y–O–Y 180°) and 3 U. Through its 6 O, U shares faces with 8 Ba, and corners with 6 Y.", "The relaxed crystal is itself among the listed phases, one built by analogy with a form of Ba₃Sc₂UO₉.", "No moments survive from a start with parallel spins.", "The band gap is direct, at L. The conduction bands are as low at H, to within 0.01 eV."]}, "run_times": {"relaxation_and_ground_state": ["The learned potential PET-OMat, first guess at the structure, which DFT may not use (15 atoms): 11 s on 4 vCPUs (Intel Xeon).", "r²SCAN single point, 3 runs (15 atoms): from 9 s (36 k-points) to 18 s (144 k-points) on 4 vCPUs (Intel Xeon), summing to 40 s.", "r²SCAN relaxation (15 atoms, 36 k-points, 7 steps): 37 s on 4 vCPUs (Intel Xeon).", "r²SCAN single point with band energies, 2 runs (15 atoms, 36 k-points): 10 s (bands at 13 k-points) and 23 s (bands at 39 k-points) on 4 vCPUs (Intel Xeon).", "r²SCAN+SOC single point with band energies, 2 runs (15 atoms, 36 k-points): 5 s (bands at 9 k-points) and 8 s (with a search for the band edges over many further k-points) on 16 vCPUs (AMD EPYC).", "Together these used 12 vCPU-minutes."]}}